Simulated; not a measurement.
{"formula": "Hg2MoF5", "space_group": "C2/m", "property": "Bader charges", "method": {"name": "r²SCAN+U (U = 2.7 eV on Mo), with Bader's analysis of the density", "program": "our DFT code", "known_error": "In our tests on over 100 crystals, our DFT code's and VASP's mean charges of an element differed by 0.01 e in the median, and by about 0.3 e at most, in perchlorates, where our DFT code's match a calculation with all the electrons."}, "notes": ["A Bader charge is not an oxidation state: in a salt it's usually smaller, and in an alloy it also counts how the atoms share the space.", "Our own script averages the atoms' charges, and gives any maximum of the density on a bond between two like atoms of a non-metal or metalloid to those atoms.", "Electrons between the atoms, as in an electride, count as an atom's unless the density has a maximum there.", "The values leave out spin–orbit coupling.", "The remaining notes are on the crystal's structure and ground state.", "r²SCAN+U can choose the wrong magnetic order, or give one to a crystal that really has none."], "caution": "The crystal's structure or ground state is in some doubt; see the notes after the results.", "structure": {"cell": {"a": 9.714, "b": 7.92, "c": 4.184, "beta": 113.41}, "sites": [["Hg", "4i", 0.098, 0, 0.8396], ["Mo", "2b", 0, 0.5, 0], ["F", "2d", 0, 0.5, 0.5], ["F", "8j", 0.1571, 0.3315, 0.1379]], "relaxed_in": "r²SCAN+U (U = 2.7 eV on Mo)", "starting_structure": "a calculated one from the Alexandria database"}, "values": {"mean_charges_e": {"Hg": 0.48, "Mo": 2.58, "F": -0.71}, "mean_basin_volumes_Å3": {"Hg": 28.9, "Mo": 10.9, "F": 15.8}}, "ground_state": {"method": "r²SCAN+U", "program": "our DFT code", "energy_above_hull_meV_per_atom": 101, "magnetic_order": "antiferromagnetic"}, "notes_on_the_results": {"notes": ["The remaining notes are on the crystal's structure and ground state.", "The crystal comes out as a metal with its U, which suits insulators: a U favours moments, and an order of charges or orbitals that would open a gap can be missed."]}, "run_times": {"this_property": ["Our DFT code, r²SCAN+U single point with Bader charges (16 atoms, 280 k-points, spin-polarised): 98 s on 16 vCPUs (Intel Xeon)."]}}